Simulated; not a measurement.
{"formula": "TiFeCoAl", "space_group": "F-43m", "property": "large polarons", "method": {"name": "r²SCAN, by Fröhlich's model and Feynman's solution of it, from the band masses, the Born charges and the vibrations at Γ", "program": "dft", "known_error": "In our tests on six simple semiconductors and halides, the electrons' coupling lay within 20% of the value that follows from measurements in five (listed by Devreese, arXiv:cond-mat/0004497) and was half of it in CuCl (whose measured phonon we took from memory), and holes, edges of d or f bands and compounds of Pb, Bi or Po weren't tested."}, "notes": ["Masses are in electron masses, at the polar phonons' energy from each band edge, and α is the Fröhlich coupling. The model leaves out short-range forces, which can trap a carrier whatever its α.", "Here k is in the reciprocal vectors of the cell that is given.", "The remaining notes are on the crystal's structure and ground state.", "In an intermetallic compound, boride, carbide or silicide of a transition metal, the gap in r²SCAN can be too wide as well as too narrow."], "caution": "Some of these results are doubtful; see the notes after them.", "values": {"electron_frohlich_coupling": 0.159, "electron_polaron_binding_meV": 7.2, "electron_polaron_mass_m_e": 0.9, "hole_frohlich_coupling": 0.117, "hole_polaron_binding_meV": 5.4, "hole_polaron_mass_m_e": 0.52, "mean_longitudinal_polar_phonon_meV": 46}, "structure": {"cell": {"a": 5.761}, "sites": [["Ti", "4a", 0, 0, 0], ["Fe", "4c", 0.25, 0.25, 0.25], ["Co", "4d", 0.75, 0.75, 0.75], ["Al", "4b", 0.5, 0.5, 0.5]], "relaxed_in": "r²SCAN", "starting_structure": "a calculated one from the Materials Project"}, "ground_state": {"method": "r²SCAN", "program": "dft", "energy_above_hull_meV_per_atom": 0, "magnetic_order": "none"}, "notes_on_the_results": {"notes": ["ε∞ is 35.60 and ε₀ is 53.0, and 1/ε∞ − 1/ε₀, as a mean over directions, is 0.00923. The longitudinal polar modes that screen most lie at about 45 meV.", "Electrons, at a point near k = (0.41, 0, 0): the conductivity mass is 0.87, and α uses ⟨√m⟩² = 0.99. Summed over the polar modes, α is 0.16, and with a mean phonon of 46 meV the length √(ħ/2mω) is 9.2 Å. The polaron is bound by 7.2 meV, and its mass is 0.90. With the band's anisotropy, the coupling is taken to add to the polaron's mass as α = 0.19 would in a round band. By direction and band, the masses run from about 0.57 to 3.0 or more, so one mass stands for them only roughly. At 0.45 Å⁻¹ from this edge the band is still within 0.01 eV of it, where even the heaviest fitted mass would put it 0.25 eV away. So the band is flatter along that way than the model takes it to be, or has another valley there, and these carriers' values are rough.", "Holes, at Γ: the conductivity mass is 0.50, and α uses ⟨√m⟩² = 0.54, over 3 bands. Summed over the polar modes, α is 0.12, and with a mean phonon of 46 meV the length √(ħ/2mω) is 12.4 Å. The polaron is bound by 5.4 meV, and its mass is 0.52. By direction and band, the masses run from about 0.21 to 1.1 or more, so one mass stands for them only roughly.", "With so narrow a calculated gap, ε∞ and a light band's mass can be far off, and the polarons' values with them."]}, "run_times": {"this_property": ["r²SCAN DFPT Γ-point phonons, permittivity and Born charges with their ground state (4 atoms, 9×9×9 k-mesh, 16×16×16 k-mesh for the density and further k-points of its own for the field's response): 2.5 min on 4 vCPUs (Intel Xeon).", "r²SCAN single point with band energies, 3 runs (4 atoms, 8×8×8 k-mesh): from 4 s (bands at 1 k-point) to 6 s (bands at 50 k-points) on 4 vCPUs (AMD EPYC), summing to 15 s.", "Together these used 11 vCPU-minutes."]}}